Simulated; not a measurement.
{"series": "on several surfaces: first MoF₆ binds at X–H and loses F as HF; and in this step the grafted group loses F as HF to another X–H", "what_changes": "the surface", "about": "These values are gathered from the members' own records, and the series may have further members that aren't given here. A pair of members is compared in the methods that have both. The methods disagree on it if two put it in opposite orders, each by more than any stated margin, and it's otherwise too close to tell if one is within that margin. Signs are counted likewise. A percentage is null where the mean size is within the margin. Agreement between methods doesn't show that they're right.", "quantities": [{"quantity": "the barrier from the lowest earlier minimum on the surface to the saddle, in eV", "methods_and_checks": ["Plane-wave PAW DFT on slabs in the DFT code, with no zero-point terms. A learned potential proposed the structures, r²SCAN+rVV10 converged them, and any other method is a single point on those. This sort of step missed our check against measurements. Against 4 measured apparent activation energies, of silanes with silica's OH and of water with Al–CH₃, with zero-point terms added, r²SCAN+rVV10 was off by 0.27 eV on average (31% of their mean size), and too low in 2. On the same structures the error was 0.26 eV (30%) in HSE06-D3(BJ), 0.28 eV (33%) in rev-vdW-DF2, 0.48 eV (56%) in RPBE. Of 5 differences over 0.3 eV between those cases, r²SCAN+rVV10 had the right sign in 3, and was off by 0.45 eV (55%) on average. One reference was measured in supercritical CO₂, and one is our slope through two measured rates. No barrier of a metal precursor, or on a nitride, was checked. As a rough test of energies, one molecule's ligand exchanges in r²SCAN+rVV10 released this share of a whole cycle's measured heat, which includes the film's condensation: 72% for Al₂O₃. RPBE has no dispersion term, so can put a state that dispersion binds, as it does a large adsorbed molecule, far too high. The methods' agreement is therefore also counted without it."], "members": [{"member": "amorphous InGaZnO₄ with 6.9 OH per nm²", "note": "Its own record lists a doubt. Its largest rise ends at a product far above its lowest. It lies at whichever site of one amorphous patch its own search chose, so a difference from another member can be that of their sites.", "r²SCAN+rVV10": 0.98, "HSE06-D3(BJ)": 0.97, "rev-vdW-DF2": 0.92, "RPBE": 0.8}, {"member": "hydroxylated α-Al₂O₃(0001), with 15.3 bridging OH per nm²", "note": "Its own record lists a doubt.", "r²SCAN+rVV10": 1.4, "HSE06-D3(BJ)": 1.58, "rev-vdW-DF2": 1.46, "RPBE": 1.79, "ωB97M-V": 1.58}], "agreement": {"margin": 0.03, "all methods but RPBE": {"on_each_member's_sign": {"agree": 2, "disagree": 0}, "on_each_pair's_order": {"agree": 1, "disagree": 0}}, "all methods": {"on_each_member's_sign": {"agree": 2, "disagree": 0}, "on_each_pair's_order": {"agree": 1, "disagree": 0}}, "HSE06-D3(BJ) against r²SCAN+rVV10": {"on_each_member's_sign": {"agree": 2, "disagree": 0}, "on_each_pair's_order": {"agree": 1, "disagree": 0}, "mean_difference": 0.085, "mean_absolute_difference_as_percent_of_the_mean_size": 8.0, "mean_absolute_difference_in_changes_between_members_as_percent_of_their_mean_size": 45.2}, "rev-vdW-DF2 against r²SCAN+rVV10": {"on_each_member's_sign": {"agree": 2, "disagree": 0}, "on_each_pair's_order": {"agree": 1, "disagree": 0}, "mean_difference": 0.0, "mean_absolute_difference_as_percent_of_the_mean_size": 5.0, "mean_absolute_difference_in_changes_between_members_as_percent_of_their_mean_size": 28.6}, "RPBE against r²SCAN+rVV10": {"on_each_member's_sign": {"agree": 2, "disagree": 0}, "on_each_pair's_order": {"agree": 1, "disagree": 0}, "mean_difference": 0.105, "mean_absolute_difference_as_percent_of_the_mean_size": 23.9, "mean_absolute_difference_in_changes_between_members_as_percent_of_their_mean_size": 135.7}}}, {"quantity": "the largest rise on the whole way from the reactants to the products, any desorption included, in eV", "methods_and_checks": ["Plane-wave PAW DFT on slabs in the DFT code, with no zero-point terms. A learned potential proposed the structures, r²SCAN+rVV10 converged them, and any other method is a single point on those. This sort of step missed our check against measurements. Against 4 measured apparent activation energies, of silanes with silica's OH and of water with Al–CH₃, with zero-point terms added, r²SCAN+rVV10 was off by 0.27 eV on average (31% of their mean size), and too low in 2. On the same structures the error was 0.26 eV (30%) in HSE06-D3(BJ), 0.28 eV (33%) in rev-vdW-DF2, 0.48 eV (56%) in RPBE. Of 5 differences over 0.3 eV between those cases, r²SCAN+rVV10 had the right sign in 3, and was off by 0.45 eV (55%) on average. One reference was measured in supercritical CO₂, and one is our slope through two measured rates. No barrier of a metal precursor, or on a nitride, was checked. As a rough test of energies, one molecule's ligand exchanges in r²SCAN+rVV10 released this share of a whole cycle's measured heat, which includes the film's condensation: 72% for Al₂O₃. RPBE has no dispersion term, so can put a state that dispersion binds, as it does a large adsorbed molecule, far too high. The methods' agreement is therefore also counted without it."], "members": [{"member": "amorphous InGaZnO₄ with 6.9 OH per nm²", "note": "Its own record lists a doubt. Its largest rise ends at a product far above its lowest. It lies at whichever site of one amorphous patch its own search chose, so a difference from another member can be that of their sites.", "r²SCAN+rVV10": 1.07, "HSE06-D3(BJ)": 0.97, "rev-vdW-DF2": 0.92, "RPBE": 0.8}, {"member": "hydroxylated α-Al₂O₃(0001), with 15.3 bridging OH per nm²", "note": "Its own record lists a doubt.", "r²SCAN+rVV10": 1.4, "HSE06-D3(BJ)": 1.58, "rev-vdW-DF2": 1.46, "RPBE": 1.79, "ωB97M-V": 1.58}], "agreement": {"margin": 0.03, "all methods but RPBE": {"on_each_member's_sign": {"agree": 2, "disagree": 0}, "on_each_pair's_order": {"agree": 1, "disagree": 0}}, "all methods": {"on_each_member's_sign": {"agree": 2, "disagree": 0}, "on_each_pair's_order": {"agree": 1, "disagree": 0}}, "HSE06-D3(BJ) against r²SCAN+rVV10": {"on_each_member's_sign": {"agree": 2, "disagree": 0}, "on_each_pair's_order": {"agree": 1, "disagree": 0}, "mean_difference": 0.04, "mean_absolute_difference_as_percent_of_the_mean_size": 11.3, "mean_absolute_difference_in_changes_between_members_as_percent_of_their_mean_size": 84.8}, "rev-vdW-DF2 against r²SCAN+rVV10": {"on_each_member's_sign": {"agree": 2, "disagree": 0}, "on_each_pair's_order": {"agree": 1, "disagree": 0}, "mean_difference": -0.045, "mean_absolute_difference_as_percent_of_the_mean_size": 8.5, "mean_absolute_difference_in_changes_between_members_as_percent_of_their_mean_size": 63.6}, "RPBE against r²SCAN+rVV10": {"on_each_member's_sign": {"agree": 2, "disagree": 0}, "on_each_pair's_order": {"agree": 1, "disagree": 0}, "mean_difference": 0.06, "mean_absolute_difference_as_percent_of_the_mean_size": 26.7, "mean_absolute_difference_in_changes_between_members_as_percent_of_their_mean_size": 200.0}}}, {"quantity": "the reaction energy, in eV", "methods_and_checks": ["Plane-wave PAW DFT on slabs in the DFT code, with no zero-point terms. A learned potential proposed the structures, r²SCAN+rVV10 converged them, and any other method is a single point on those. This sort of step missed our check against measurements. Against 4 measured apparent activation energies, of silanes with silica's OH and of water with Al–CH₃, with zero-point terms added, r²SCAN+rVV10 was off by 0.27 eV on average (31% of their mean size), and too low in 2. On the same structures the error was 0.26 eV (30%) in HSE06-D3(BJ), 0.28 eV (33%) in rev-vdW-DF2, 0.48 eV (56%) in RPBE. Of 5 differences over 0.3 eV between those cases, r²SCAN+rVV10 had the right sign in 3, and was off by 0.45 eV (55%) on average. One reference was measured in supercritical CO₂, and one is our slope through two measured rates. No barrier of a metal precursor, or on a nitride, was checked. As a rough test of energies, one molecule's ligand exchanges in r²SCAN+rVV10 released this share of a whole cycle's measured heat, which includes the film's condensation: 72% for Al₂O₃. RPBE has no dispersion term, so can put a state that dispersion binds, as it does a large adsorbed molecule, far too high. The methods' agreement is therefore also counted without it."], "members": [{"member": "amorphous InGaZnO₄ with 6.9 OH per nm²", "note": "Its own record lists a doubt. Its largest rise ends at a product far above its lowest. It lies at whichever site of one amorphous patch its own search chose, so a difference from another member can be that of their sites.", "r²SCAN+rVV10": 0.5, "HSE06-D3(BJ)": 0.13, "rev-vdW-DF2": 0.2, "RPBE": -0.48}, {"member": "hydroxylated α-Al₂O₃(0001), with 15.3 bridging OH per nm²", "note": "Its own record lists a doubt.", "r²SCAN+rVV10": 0.45, "HSE06-D3(BJ)": 0.42, "rev-vdW-DF2": 0.44, "RPBE": 0.47, "ωB97M-V": 0.4}], "agreement": {"margin": 0.03, "all methods but RPBE": {"on_each_member's_sign": {"agree": 2, "disagree": 0}, "on_each_pair's_order": {"agree": 0, "disagree": 1}}, "all methods": {"on_each_member's_sign": {"agree": 1, "disagree": 1}, "on_each_pair's_order": {"agree": 0, "disagree": 1}}, "HSE06-D3(BJ) against r²SCAN+rVV10": {"on_each_member's_sign": {"agree": 2, "disagree": 0}, "on_each_pair's_order": {"agree": 0, "disagree": 1}, "mean_difference": -0.2, "mean_absolute_difference_as_percent_of_the_mean_size": 42.1, "mean_absolute_difference_in_changes_between_members_as_percent_of_their_mean_size": 680.0}, "rev-vdW-DF2 against r²SCAN+rVV10": {"on_each_member's_sign": {"agree": 2, "disagree": 0}, "on_each_pair's_order": {"agree": 0, "disagree": 1}, "mean_difference": -0.155, "mean_absolute_difference_as_percent_of_the_mean_size": 32.6, "mean_absolute_difference_in_changes_between_members_as_percent_of_their_mean_size": 580.0}, "RPBE against r²SCAN+rVV10": {"on_each_member's_sign": {"agree": 1, "disagree": 1}, "on_each_pair's_order": {"agree": 0, "disagree": 1}, "mean_difference": -0.48, "mean_absolute_difference_as_percent_of_the_mean_size": 105.3, "mean_absolute_difference_in_changes_between_members_as_percent_of_their_mean_size": 2000.0}}}]}